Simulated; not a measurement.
{"formula": "Rb2US4", "space_group": "I4/mmm", "property": "effective masses", "method": {"name": "r²SCAN+rVV10 without spin–orbit coupling or phonons, as the bare bands' conductivity masses, averaged over each edge's carriers at 300 K", "program": "The DFT code and BoltzTraP2 26.3.1", "known_error": "We have no test on f bands, whose masses depend strongly on the functional."}, "notes": ["A carrier's mass is the harmonic mean over directions.", "The distance to the next band is the least at one k-point, among the states within 0.1 eV of the edge.", "Values are capped at 50 mₑ. A heavier mass is only rough, and the interpolation's noise can make it far too light.", "In reality an actinide's 5f bands are much changed by spin–orbit coupling and by correlation, which are left out, so the figures for any edge that is made of them are only a rough guide.", "Coordinates of k are in the reciprocal axes of the conventional cell.", "The remaining notes are on the crystal's structure and ground state.", "The ground state's two gaps alone don't show whether spin–orbit coupling has inverted the bands.", "With spin–orbit coupling a gap in r²SCAN+rVV10 is usually too narrow, unless the bands are inverted, so it needn't be nearer the real one than the gap without."], "caution": "The crystal's structure or ground state is in some doubt; see the notes after the results.", "values": {"electron_mass_mₑ": 2.3, "electron_masses_by_direction_mₑ": {"in the ab plane": 1.5, "along c": "over 50"}, "electron_density_of_states_mass_mₑ": 6.2, "effective_density_of_conduction_states_at_300_K_per_cm3": 3.8e+20, "conduction_bottom_at": "zone-boundary point k = (0.5, 0.5, 0)", "distance_to_the_next_conduction_band_eV": 0.0, "hole_mass_mₑ": 1.2, "hole_masses_by_direction_mₑ": {"in the ab plane": 1.1, "along c": 1.3}, "hole_density_of_states_mass_mₑ": 1.7, "effective_density_of_valence_states_at_300_K_per_cm3": 5.7e+19, "valence_top_at": "zone-boundary point k = (0.5, 0.5, 0)", "distance_to_the_next_valence_band_eV": 0.06}, "structure": {"cell": {"a": 5.155, "c": 16.341}, "sites": [["Rb", "4e", 0, 0, 0.3542], ["U", "2a", 0, 0, 0], ["S", "4c", 0, 0.5, 0], ["S", "4e", 0, 0, 0.1498]], "relaxed_in": "r²SCAN+rVV10", "starting_structure": "a calculated one, made by putting other elements into a structure from the Materials Project or the Crystallography Open Database and relaxing it with the learned potential PET-OMat"}, "ground_state": {"method": "r²SCAN+rVV10", "program": "dft", "energy_above_hull_meV_per_atom": 25, "magnetic_order": "none"}, "notes_on_the_results": {"notes": ["Electrons, whose edge lies at the zone-boundary point k = (0.5, 0.5, 0): 1.53 mₑ in the ab plane and over 8500 along c, with a harmonic mean of 2.29. Their density-of-states mass, with all bands and valleys, is 6.16 mₑ. Two bands meet at the edge, to within 5 meV.", "The remaining notes are on the crystal's structure and ground state.", "At its size, the gap in r²SCAN+rVV10 is typically 20 to 40% too narrow, by our tests, and can be under half the real one."]}, "run_times": {"this_property": ["r²SCAN+rVV10 single point with band energies, 2 runs (7 atoms, 100 k-points): 10 s (bands at 1 k-point) and 14 s (bands at 30 k-points) on 4 vCPUs (Intel Xeon).", "r²SCAN+rVV10 single point with band energies, 5 runs (7 atoms, 100 k-points): from 6 s (bands at 136 k-points) to 15 s (bands at 320 k-points) on 16 vCPUs (Intel Xeon), summing to 50 s.", "BoltzTraP2, band interpolation and Boltzmann transport (7 atoms, 7 bands, 498 irreducible k-points): 12 s on 4 vCPUs (AMD EPYC).", "Together these used 16 vCPU-minutes."]}}